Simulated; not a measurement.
{"formula": "SmOsSi3", "space_group": "I4mm", "property": "plasma frequency and Fermi velocity", "method": {"name": "r²SCAN", "program": "Our DFT code and BoltzTraP2 26.3.1", "known_error": "In our tests on 28 metals, its plasma frequencies missed the measured ones by 13% in the median and were mostly too high, most of all in the magnets Fe and FeSn, at 1.7 and 2.6 times the measured."}, "notes": ["BoltzTraP2 interpolated the bands from 210 irreducible k-points. The sums over the Fermi surface are at 300 K, without spin–orbit coupling. The plasma frequency is Drude's, unscreened. All electrons are taken to have one mean free path λ, which isn't calculated. Correlations that make electrons heavier are left out.", "The remaining notes are on the crystal's structure and ground state.", "Sm is calculated as trivalent, with its 4f electrons held in the core, so their moment and levels are left out. Its PAW file is pslibrary's, regenerated with an added f projector that was set by agreement with VASP.", "The ground state's values with spin–orbit coupling are our DFT code's without it, plus the changes that VASP finds in r²SCAN, since our DFT code can't add it with our PAW files that hold 4f electrons in the core."], "structure": {"cell": {"a": 4.209, "c": 9.918}, "sites": [["Sm", "2a", 0, 0, 0], ["Os", "2a", 0, 0, 0.3433], ["Si", "2a", 0, 0, 0.5779], ["Si", "4b", 0, 0.5, 0.2362]], "relaxed_in": "r²SCAN", "starting_structure": "a calculated one from the Materials Project"}, "values": {"plasma_frequency_eV": 4.32, "rms_fermi_velocity_1e5_m_per_s": 5.9, "resistivity_times_mean_free_path_1e-16_ohm_m2": 16.9, "lowest_plasma_frequency_eV": 3.9, "highest_plasma_frequency_eV": 5.05, "resistivity_times_mean_free_path_along_best_axis_1e-16_ohm_m2": 12.1, "resistivity_times_mean_free_path_along_worst_axis_1e-16_ohm_m2": 21.0}, "ground_state": {"method": "r²SCAN", "program": "our DFT code", "energy_above_hull_meV_per_atom": 21, "magnetic_order_without_4f_moments": "none"}, "notes_on_the_results": {"notes": ["The plasma frequency is 3.90 eV in the ab plane and 5.05 along c, with a root mean square of 4.32. On their own k-mesh, these sums have 0.36 states per eV and atom at the Fermi level.", "The resistivity times λ is 21.0 × 10⁻¹⁶ Ω m² in the ab plane and 12.1 along c, with a harmonic mean of 16.9."]}, "run_times": {"this_property": ["Our DFT code, r²SCAN single point with band energies, 3 runs (5 atoms, 512 k-points): from 14 s (bands at 89 k-points) to 21 s (bands at 320 k-points) on 4 vCPUs (AMD EPYC), summing to 53 s.", "BoltzTraP2, band interpolation and Boltzmann transport, 2 runs (5 atoms): 6 s (3 bands, 89 irreducible k-points) and 8 s (4 bands, 210 irreducible k-points) on 4 vCPUs (AMD EPYC).", "Together these used 4.5 vCPU-minutes."]}}